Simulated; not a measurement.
{"formula": "PbF2", "space_group": "Fm-3m", "property": "a first look at the mean thermal expansion and, from orthorhombic up, each axis's", "method": {"name": "quasi-harmonic phonons in a learned potential, starting from the crystal as relaxed in r²SCAN", "program": "the learned potential PET-OMAD", "settings": {"potential": "PET-OMAD"}, "run_in": "PET-OMAD", "by_quantity": ["bulk modulus: PET-OMAD, Reuss's bound at 300 K, on a structure that the potential relaxed and DFT didn't", "Grüneisen parameter, linear thermal expansion: PET-OMAD, quasi-harmonic to first order, on a structure that the potential relaxed and DFT didn't, at 300 K", "heat capacity: PET-OMAD, quasi-harmonic to first order, at constant pressure, on a structure that the potential relaxed and DFT didn't, at 300 K"], "in_general": "The potential, not DFT, relaxes the crystal, whose phonons are calculated with it pulled and pushed. Grüneisen's relation gives the expansion, at the volume of 0 K. A potential's phonons can change erratically with strain. Which axis expands most is often wrong. The potential gives the forces and stresses. Our own scripts relax the crystal and take its compliance and force constants by finite differences, phonopy interpolates those, and the scripts sum over the modes.", "caveats": ["This first-order formula was chosen here over the full quasi-harmonic one because it matched measured expansions better, and this crystal may have been among those compared."]}, "structure": {"cell": {"a": 5.921}, "sites": [["Pb", "4a", 0, 0, 0], ["F", "8c", 0.25, 0.25, 0.25]], "relaxed_in": "r²SCAN", "starting_structure": "a measured one from the Crystallography Open Database"}, "values": {"mean_linear_thermal_expansion_at_300_K_by_a_learned_potential_in_10⁻⁶/K": 30.3, "mean_linear_thermal_expansion_from_300_to_1000_K_by_a_learned_potential_in_10⁻⁶/K": null, "mean_Grüneisen_parameter_at_300_K_by_a_learned_potential": 2.77, "thermal_pressure_coefficient_at_300_K_by_a_learned_potential_in_MPa/K": 6.34, "Reuss_bulk_modulus_at_300_K_by_a_learned_potential_in_GPa": "63.8 (and 72.5 at 0 K without vibrations)", "heat_capacity_at_constant_pressure_at_300_K_by_a_learned_potential_in_J/(K·mol_of_atoms)": 25.6, "thermal_expansion_along_a_at_300_K_by_a_learned_potential_in_10⁻⁶/K": 30.3, "thermal_expansion_along_b_at_300_K_by_a_learned_potential_in_10⁻⁶/K": 30.3, "thermal_expansion_along_c_at_300_K_by_a_learned_potential_in_10⁻⁶/K": 30.3}, "notes_on_the_results": {"notes": ["Thermal expansion, quasi-harmonic to first order, in the learned potential PET-OMAD, which learned PBEsol. The potential itself relaxed the crystal, to 17.11 Å³ per atom, and every value here is for that structure, which DFT didn't relax. The phonons are on a dense mesh, with the crystal pulled and pushed a little. It leaves out electrons, spins, defects, melting and other changes of phase, and any anharmonicity beyond the modes' shift with strain.", "At 300 K the mean linear coefficient is 30.3 × 10⁻⁶/K. The mean coefficient is 23.4 at 100 K, 28.9 at 200 K, 30.8 at 400 K and 31.0 at 500 K. By 700 K its mean length has changed by over 1.7%, beyond which this first-order theory isn't trusted. At face value, and if the crystal stays solid, it gives an average of 31.1 from 300 to 1000 K, which isn't counted as a result. The modes and the stiffness are kept as at 0 K, so a real crystal's coefficient usually rises further when hot.", "At 300 K the coefficient is the mean Grüneisen parameter, 2.77, times the heat capacity, 2.29 J/(K cm³), over three times the bulk modulus, 69.9 GPa by Reuss's bound, all at the volume that zero-point motion gives at 0 K. The first two multiply to the thermal pressure coefficient, by which the pressure rises at fixed volume: 6.34 MPa/K.", "The lowest third of the modes, at 67 cm⁻¹ on average and with 88% of their kinetic energy on Pb, have a Grüneisen parameter of 2.89, and add 10.9 × 10⁻⁶/K to the mean coefficient. For the middle third (132 cm⁻¹, 89% on F) those are 3.45 and 12.7, and for the highest (232 cm⁻¹, 99% on F) 1.92 and 6.6.", "Zero-point motion changes the static crystal's volume by +0.88%, and warming to 300 K by a further +2.08%. That takes the bulk modulus from the static crystal's 72.5 GPa to 63.8. The heat capacity at 300 K is 23.8 J/(K·mol of atoms) at constant volume, and 25.6 at constant pressure."]}, "run_times": {"this_calculation": ["The learned potential PET-OMAD, relaxation (3 atoms): 7 s on 4 vCPUs (AMD EPYC).", "The learned potential PET-OMAD, relaxation, and quasi-harmonic phonons in supercells (3-atom unit cell): 26 s on 4 vCPUs (AMD EPYC).", "Together these used 2.2 vCPU-minutes."]}}